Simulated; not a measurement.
{"formula": "ScTaSi2O8", "space_group": "I-4m2", "property": "piezoelectric response", "method": {"name": "r²SCAN, from the Berry phases and stresses of strained cells, the Born charges and the vibrations at Γ, at 0 K", "program": "dft", "known_error": "In our tests of r²SCAN on three crystals like wurtzite, d₃₃ was 2 to 20% from the measured one, and a soft crystal's coefficients, or those whose electrons' and atoms' parts largely cancel, can be much further off."}, "notes": ["The coefficients are the independent ones of one domain, in Voigt's notation, with x along a and y in the plane of a and b. e is for a held strain, and d for a free crystal. Both change sign in the inverted crystal.", "The values leave out spin–orbit coupling.", "The remaining notes are on the crystal's structure and ground state.", "In a wide-gap oxide of Ti, V, Nb, Ta, Mo or W, the gap in r²SCAN is typically 0 to 15% below the measured edge of absorption, by our tests."], "values": {"largest_longitudinal_e_C_per_m2": 0.5, "largest_longitudinal_d_pC_per_N": 2.0, "largest_shear_d_pC_per_N": 4.2, "size_of_hydrostatic_d_pC_per_N": 0.0, "largest_longitudinal_g_mV_m_per_N": 16.6, "largest_thickness_coupling_k2_percent": 0.5, "largest_shear_thickness_coupling_k2_percent": 1.7, "largest_clamped_film_e31f_C_per_m2": 0.58, "largest_harvesting_figure_GPa": 2.9, "e_C_per_m2": {"e15": 0.49, "e31": 0.32}, "d_pC_per_N": {"d15": 4.2, "d31": 0.9}, "elastic_constants_GPa": {"C11": 441, "C12": 78.7, "C13": 158, "C33": 511, "C44": 116, "C66": 60.3}}, "structure": {"cell": {"a": 6.485, "c": 5.909}, "sites": [["Sc", "2a", 0, 0, 0], ["Ta", "2c", 0, 0.5, 0.25], ["Si", "2b", 0, 0, 0.5], ["Si", "2d", 0, 0.5, 0.75], ["O", "8i", 0.1928, 0, 0.6751], ["O", "8i", 0.3187, 0, 0.0613]], "relaxed_in": "r²SCAN", "starting_structure": "a calculated one from the Alexandria database"}, "ground_state": {"method": "r²SCAN", "program": "dft", "energy_above_hull_meV_per_atom": 35, "magnetic_order": "none"}, "notes_on_the_results": {"notes": ["The longitudinal e is largest in size along (x, y, z) = (0.82, 0.00, 0.58), at +0.50 C/m². Of that, +0.03 comes from the electrons with the atoms held, and +0.47 from the atoms' shifts.", "A plate's most nearly longitudinal thickness vibration has a coupling k² of up to 0.5%, with the plate's normal along (x, y, z) = (0.82, 0.00, 0.58). Along it, the static permittivity with the cell held is 13.2, and the stiffness against stretching is 426 GPa. A shear thickness vibration's k² is up to 1.7%, with the normal along a. Its motion is along (x, y, z) = (0.00, 0.00, 1.00), with an e of 0.49 C/m² in size and a stiffness at zero field of 116 GPa. The static permittivity along that normal is 13.2.", "In a film that its substrate holds in the plane, the transverse coefficient e₃₁,f, which is the charge on its faces for a stretch in the plane, is up to 0.58 C/m² in size, with the film's normal along (x, y, z) = (0.88, 0.00, 0.48). With that normal, e₃₁,f is −0.58 C/m² for a stretch along (x, y, z) = (−0.48, 0.00, 0.88), against −0.30 for one across that. Of the −0.58, −0.01 comes from the electrons with the atoms held, and −0.57 from the atoms' shifts. The harvesting figure e₃₁,f²/ε is up to 2.9 GPa, with the normal along (x, y, z) = (0.88, 0.00, 0.48), where the film's relative permittivity is 13.3.", "In size, the largest longitudinal d is 2.0 pC/N, along (x, y, z) = (0.82, 0.00, 0.58). The largest voltage coefficient g of a plate with electrodes on its faces, which is d over the free crystal's permittivity, both along its normal, is 16.6 mV m/N, along (x, y, z) = (0.81, 0.00, 0.58). The largest shear coefficient of any cut is 4.2 pC/N in size, with the field along a, and the shear in a plane that contains the field. The crystal isn't polar, so an equal pressure on all sides gives no polarisation."]}, "run_times": {"this_property": ["r²SCAN DFPT Γ-point phonons, permittivity and Born charges with their ground state (12 atoms, 72 k-points, further k-points of its own for the field's response): 15 s on 16 vCPUs (AMD EPYC).", "r²SCAN single point with Berry-phase polarisation, 5 runs (12 atoms, 5×5×5 k-mesh): 16 to 25 s each on 4 vCPUs (Intel Xeon), summing to 99 s.", "Together these used 11 vCPU-minutes."]}}